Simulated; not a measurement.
{"formula": "CaO2", "space_group": "C2/c", "property": "relaxed structure and formation energy", "method": {"name": "r²SCAN", "program": "dft", "known_error": "On oxides and halides in our tests, it missed measured formation enthalpies by 0.07 eV per atom and volumes by 1% on average. Its competing phases and elements may have used any of our builds. Put on one zero, their energies agreed within 0.13 meV per atom in nine of ten, but about one magnetic run in fifty ended in another state."}, "notes": ["A learned potential took the relaxation's first steps, and DFT finished it. No distortion of lower symmetry was looked for, except any that an order of spins or orbitals brings, so the crystal may be unstable against one.", "The hull is built from a list of measured and predicted phases of these elements, in the same method. Most of those were relaxed by a learned potential and then loosely by DFT, which in a few left the potential's cell as it was.", "The formation energy is relative to fcc Ca and O₂ molecules.", "The gap in r²SCAN is typically 20 to 30% too narrow, by our tests."], "values": {"formation_energy_eV_per_atom": -2.161, "energy_above_hull_meV_per_atom": 0, "cohesive_energy_eV_per_atom": 4.75, "band_gap_eV": 3.71, "gap_is_direct": true, "least_direct_gap_eV": 3.71, "density_g_per_cm3": 3.24, "volume_Å3_per_atom": 12.31, "magnetic_order": "none", "dimensions_of_bonding": 3, "is_polar": false, "nearest_neighbours_Å": {"O–O": 1.49, "Ca–O": 2.39}, "neighbours": {"Ca": "8 O (2 at 2.39, 4 at 2.40 and 2 at 2.44 Å) [2 more O at 3.22 Å]", "O": "1 O at 1.49 Å and 4 Ca (1 at 2.39, 2 at 2.40 and 1 at 2.44 Å)"}, "shortest_distances_of_other_pairs_Å": {"Ca–Ca": 3.53}, "lowest_mixture_of_other_formulas": [{"formula": "CaO", "space_group": "Fm-3m", "share_of_atoms": 0.667, "formation_energy_eV_per_atom": -3.219, "structure_is_from": "the Materials Project"}, {"formula": "O2", "space_group": "C2/m", "share_of_atoms": 0.333, "formation_energy_eV_per_atom": -0.028, "structure_is_from": "the Materials Project"}], "energy_above_that_mixture_meV_per_atom": -5}, "measured": ["Measured on CaO2 (I4/mmm): density 3.23 g/cm³.", "Measured on CaO2 (CaC2 type, I4/mmm): formation enthalpy -157.5 kcal/mol, or -2.277 eV/atom (298 K).", "Measured on CaO2 (I4/mmm): formation enthalpy -654.82 kJ/mol (298 K).", "Measured on CaO2 (CaC2 type, I4/mmm): formation enthalpy -157.5 kcal/mol (298 K)."], "structure": {"cell": {"a": 7.085, "b": 3.557, "c": 6.691, "beta": 118.87}, "sites": [["Ca", "4e", 0, 0.1578, 0.25], ["O", "8f", 0.1662, 0.3433, 0.0197]], "relaxed_in": "r²SCAN", "before_relaxation": {"source": "a calculated one from the Open Quantum Materials Database", "space_group": "C2/c", "cell": {"a": 7.062, "b": 3.509, "c": 6.61, "beta": 119.17}, "sites": [["Ca", "4e", 0, 0.159, 0.25], ["O", "8f", 0.1674, 0.3439, 0.0234]]}}, "notes_on_the_results": {"notes": ["Through its 8 O, Ca shares edges with 10 Ca, and corners with 4 Ca.", "Another structure of this formula, one from OQMD in space group C2/c too, lies 4 meV per atom above the crystal, which counts as a tie, and its volume is about 3% larger.", "The relaxed crystal is itself among the listed phases, one from OQMD.", "No moments survive from a start with parallel spins.", "The band gap is direct, at the zone-boundary point k = (0.5, 0.5, −0.5). The conduction bands are as low at a point near k = (0.68, 0.32, −0.3), to within 0.01 eV. Here k is in the reciprocal axes of the conventional cell."]}, "run_times": {"relaxation_and_ground_state": ["The learned potential PET-MAD, first guess at the structure, which DFT may not use (6 atoms): 10 s on 4 vCPUs (Intel Xeon).", "r²SCAN single point, 2 runs (6 atoms): 9 s (144 k-points, spin-polarised) and 9 s (648 k-points) on 4 vCPUs.", "r²SCAN relaxation (6 atoms, 144 k-points, 5 steps): 7 s on 4 vCPUs (AMD EPYC).", "r²SCAN single point with band energies, 2 runs (6 atoms, 144 k-points): 6 s (bands at 223 k-points) and 6 s (bands at 49 k-points) on 4 vCPUs (AMD EPYC).", "Together these used 3.1 vCPU-minutes."]}}